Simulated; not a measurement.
{"material": "amorphous C₅₄Si₄₆ at 2.572 g/cm³", "nominal_atomic_percent": {"C": 54.0, "Si": 46.0}, "how_its_cells_were_made": "Learned potentials (NEPs) cooled 6 melts of about 100 atoms (starting temperature 3700 to 4100 K) at 8.1 to 34 K/ps, at the stated density. Of several coolings of each, the amorphous one of lowest energy was annealed by the learned potential PET-MAD. The amorphous ones were 6 from the NEP fitted to PBEsol. VASP, in r²SCAN+rVV10 without spin, then relaxed each glass's atoms at 0 K. Springs hindered gas molecules from forming while it was hot. The density is an input. So fast a quench leaves far more dangling bonds than a real film has, and the composition may really crystallise or unmix.", "cell": "Number 6 of 6. One cell's values scatter about the glass's.", "atoms_in_the_cell": {"C": 54, "Si": 46}, "structure": {"method": "A learned potential's quench, last relaxed in r²SCAN+rVV10 by our DFT code.", "cubic_cell_side_angstrom": 10.78, "positions_angstrom": {"C": [[7.51, 2.63, 8.77], [2.51, 7.21, 2.35], [5.08, 8.45, 9.49], [5.88, 2.97, 3.8], [7.69, 7.8, 3.36], [7.3, 9.95, 10.6], [6.41, 3.29, 0.99], [4.62, 7.74, 4.49], [3.16, 3.88, 2.18], [1.79, 3.36, 6.14], [9.88, 2.59, 6.93], [1.08, 1.37, 1.45], [10.38, 10.39, 10.09], [8.24, 4.9, 2.8], [0.51, 7.29, 10.64], [5.25, 8.73, 1.65], [8.88, 10.67, 7.77], [6.55, 9.1, 6.37], [10.21, 2.66, 3.78], [7.53, 6.74, 0.38], [2.35, 4.59, 5.5], [1.21, 6.42, 8.0], [6.72, 0.28, 0.39], [1.36, 4.12, 10.44], [9.77, 10.27, 2.23], [1.19, 0.36, 4.66], [3.48, 6.45, 10.69], [10.15, 6.73, 2.85], [4.8, 3.32, 7.13], [4.18, 6.69, 7.27], [0.35, 9.36, 1.93], [2.67, 9.64, 0.16], [2.19, 2.8, 7.32], [0.41, 3.64, 3.1], [7.05, 1.45, 5.89], [4.07, 0.97, 2.2], [1.2, 9.98, 7.45], [9.04, 2.41, 0.35], [9.96, 5.65, 5.43], [8.77, 7.94, 8.52], [2.76, 1.46, 9.79], [9.51, 9.04, 5.23], [3.6, 0.82, 8.92], [4.32, 0.93, 5.58], [10.54, 2.27, 8.32], [8.92, 2.37, 3.36], [9.26, 5.15, 8.75], [6.11, 5.43, 9.35], [5.45, 5.8, 2.32], [6.26, 5.08, 5.52], [2.34, 9.34, 7.92], [6.8, 10.74, 3.55], [7.13, 4.71, 6.53], [1.67, 7.73, 5.48]], "Si": [[5.63, 10.58, 2.0], [7.2, 2.03, 10.58], [6.07, 10.63, 5.42], [7.37, 1.68, 4.07], [4.83, 2.78, 2.22], [5.79, 7.59, 3.04], [9.99, 5.04, 3.57], [0.65, 7.5, 1.86], [1.74, 5.93, 10.04], [4.27, 5.0, 6.3], [3.53, 8.17, 0.96], [6.32, 3.97, 8.13], [9.29, 7.35, 4.46], [3.62, 5.67, 1.74], [2.25, 3.59, 3.81], [3.65, 9.71, 9.31], [8.37, 9.09, 6.86], [8.2, 1.56, 7.31], [2.7, 0.66, 0.8], [1.55, 2.85, 9.13], [0.23, 2.11, 5.41], [9.27, 3.28, 9.42], [0.96, 6.01, 6.05], [5.5, 2.44, 5.58], [8.73, 9.69, 9.39], [7.85, 6.35, 9.33], [3.74, 1.71, 7.26], [6.48, 4.77, 3.62], [5.28, 7.86, 6.17], [2.9, 7.6, 4.11], [8.22, 3.29, 1.83], [10.64, 0.32, 8.38], [10.1, 0.82, 0.76], [4.7, 6.68, 9.16], [2.48, 7.61, 7.22], [3.03, 1.16, 4.19], [9.07, 4.63, 6.8], [0.63, 9.44, 5.64], [0.61, 0.16, 2.87], [8.42, 6.66, 2.06], [0.83, 9.21, 0.06], [1.4, 3.29, 1.37], [10.36, 6.81, 8.94], [6.31, 8.4, 0.13], [8.41, 9.61, 3.47], [6.3, 5.24, 0.57]]}}, "density": {"method": "It's an input.", "g_per_cm3": 2.57}, "pressure": {"method": "The static pressure at that density, in r²SCAN+rVV10 by our DFT code.", "known_error": "It was within 1.5 GPa of VASP's in 19 films. It depends on the quench, and isn't a prediction of a deposited film's stress.", "caution": "Some of these results are doubtful; see the notes after them.", "gpa": -13.5, "notes_on_the_results": {"caution": ["At this density the quenched network is strongly stretched, so the values below aren't those of a film that is free of stress."]}}, "thermal_conductivity": {"method": "Calculated by the harmonic theory of Allen and Feldman, in r²SCAN+rVV10 without spin, by our plane-wave PAW DFT code. That relaxed the cell's atoms again at its volume, to 0.003 eV/Å, and found its force constants by perturbation theory, at 500 eV and the k-point (¼, ¼, ¼). They were interpolated to 4×4×4 wavevectors. The long-ranged forces of the Born charges are left out in this cell, where the filled and empty levels at that k-point, which may be a defect's, lie within 0.5 eV, and the levels there are smeared by 0.05 eV. A mode's diffusivity sums its couplings to the others by the heat flux, and we gave that sum's delta function a Gaussian's standard deviation of 1.7 meV, which is four spacings of the lower half of the modes. The modes have Bose–Einstein statistics, and the structure is frozen at every temperature. Anharmonicity, the long free paths of sound waves, any electrons' heat and a film's interfaces are left out.", "known_error": "It failed its check, and can read far too low. For 17 films of silicon nitride, silicon and carbon at room temperature, it gave a median 0.7 of the measured value, and 0.4 to 1.0 for eight in ten. It told them apart no better than one constant does. Hydrogenated silicon came out at a third of the measured value, and a bulk diamond-like carbon at under a tenth. Three carbon films read 0.8 to 1.5 at room temperature, and 0.4 to 0.9 at 100 K.", "cautions": ["Some of these results are doubtful; see the notes after them."], "at_300_k_w_per_m_k": 1.35, "along_x_y_and_z_at_300_k_w_per_m_k": [1.31, 1.34, 1.41], "by_temperature_w_per_m_k": {"100 K": 0.572, "150 K": 0.888, "200 K": 1.11, "250 K": 1.25, "300 K": 1.35, "400 K": 1.48, "500 K": 1.54, "600 K": 1.58}, "notes_on_the_results": {"cautions": ["In this cell, halving or doubling the Gaussian changes the value at 300 K by 17%.", "In this cell, halving or doubling the Gaussian changes the value at 100 K by 33%."]}}, "run_times": ["r²SCAN+rVV10 relaxation, perturbation theory and Allen–Feldman sums in our DFT code (100 atoms): 412 s on 16 vCPUs (AMD EPYC)."]}